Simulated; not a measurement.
{"film": "amorphous In–Sn oxide (In:Sn = 9:1)", "defect": "a proton", "series": "Protons in whole cells of amorphous oxides, from film to film", "method": "Plane-wave PAW DFT in our DFT code, at the one k-point (¼, ¼, ¼) and at the film's own fixed lattice. r²SCAN found the structures, with the middle of a smooth cutoff at 330 eV in the searches and then at 540 eV. HSE06, DD-PBE0 and HISS are single points at those structures, at 510 eV. DD-PBE0 has 1/ε∞ = 0.242 of exact exchange, by the film's calculated ε∞, and HISS is a double range-separated hybrid. An even number of electrons was relaxed without spin, and then tested for a lower magnetic state in r²SCAN, but not in the hybrids. \"HSE06, relaxed\" has each structure converged again in HSE06. The search alone was at the k-point (½, ½, ½). A site is named by the metals about its O in the perfect film. The proton was relaxed from three starts on every O, and from more on the lower ones, with no anneal of the film. The hydride was relaxed in holes throughout the cell, and again about the lowest. A minimum or a hop wasn't kept if its atoms that move over 0.5 Å are 20 or more, and form a chain across the cell, and so join their own images. A glass can relax for good when it's disturbed. So at low or limiting minima the defect was undone and the film relaxed, and any gain of over 0.05 eV was added back there, and at each minimum that is nearer to that film than to the first. That test can miss a gain, so a low site may still owe some of its depth to one. It can also find a gain that a form hadn't taken, which puts that form too high. At −1, H was also searched throughout the cell as a hydroxyl beside two electrons that metals trap, mostly by drawing two metals together as the O between them made way, or by making room for a lone pair on any Sn, Sb or Ge. That search was at (¼, ¼, ¼), and passed over any form whose undoing left the glass itself lower. Each such form has its own correction for images. It had no hops, so how fast it arises is unknown. The table's energies are r²SCAN single points at 540 eV on the search's structures. An O's lowest minimum may also be one that the search for hops came upon, and the low sites were searched hardest. The cell's lowest were relaxed again at 540 eV. A formation energy has the Fermi level at the same method's conduction edge, with the atoms at rest, counts O from ½O₂ and H from ½H₂, and has Kumagai and Oba's correction for a charge's images, as the mean over the cell's converged structures at that charge. The level is the Fermi level at which the lowest forms that were found at the two charges tie, wherever they lie in the cell. It's counted from that edge, so one in the gap is negative. Lengths, charges and harmonic wavenumbers are r²SCAN's. A metal counts as bonded to O and to H within 2.65 and 2.45 Å for In and 2.6 and 2.35 Å for Sn. A bond to O is broken or made if it passes that by 0.15 Å on both sides.", "film's_making": "The film is modelled by 6 cubic and periodic cells of 153 atoms, with no surface and no hydrogen of their own. They're fully oxidised (In at +3, Sn at +4), so no cation dopes them, and they have no carriers. A learned potential cooled each from a melt, at 30 K/ps from 1,900 to 700 K, at no pressure. Its cations began mixed at random, and cells so small can't show whether they would separate. 6 more of this film's cells were dropped for beginning to crystallise. r²SCAN relaxed the cells to zero pressure, though a cube keeps a shear stress, mostly of 1 to 2 GPa, and aged them: it put a vacancy (neutral, and +2) or a proton at each O, or a hydride beside each metal atom, relaxed, undid that and relaxed again, and kept forms that were over 0.04 eV lower with no O–O or metal–metal bond. A wider search can still find lower ones. A sputtered or ALD film isn't made so, and its structure may differ.", "known_errors": "The following tests are of the same methods in amorphous In–Ga–Zn oxides, and not in this film. In six cells of different compositions, r²SCAN's search for the proton went on with more starts at every O and about 70% more hops, which lowered the lowest site in one, by 0.06 eV. An anneal by a learned potential, of 32 ps at up to 900 K, then led to a deeper site in two, by 0.12 and 0.18 eV (9 and 15% of the long-range barrier), or in all six, by up to 0.5, if changes that span the cell count. None of those cells was of lowered density. Some of a site's depth in a hybrid may be a gain of the film's that r²SCAN lacks. The remaining tests were of defects at single sites in such films. Forms in five compositions were relaxed again in cells eight times as large, in r²SCAN at the lower cutoff and with no new search. Some bare vacancies then gave their electrons to the band, and fell by 0.4 to 1.5 eV (30% of r²SCAN's gap or more), so the small cell can hold forms that a film wouldn't. They were all three neutral ones whose filled level lay within 0.3 eV of the conduction edge, three of 13 from there to 0.7, and seven of nine at +1 within 0.6, but none of 13 deeper forms. With electrons kept at the defect, 39 levels moved by 0.05 eV (root mean square; 4% of that gap), and 81 formation energies by 0.06, but 20 others, in which more than five atoms move over 0.5 Å, by 0.18 (15%). At the same structures, 16 r²SCAN levels differed in VASP by 0.04 eV, and 40 formation energies by 0.07 (root mean squares; 3 and 5% of the gap). From each method's conduction edge, 29 levels lay on average 0.57 eV higher in r²SCAN than in the RPA with G₀W₀'s edge, and 0.40 higher in HSE06 (19 and 14% of G₀W₀'s gap). DD-PBE0's and HISS's differed from the RPA's by 2 and 5% of it (root mean squares), though their gaps are 17% wider. Those tests were made before the hydroxyl was searched at −1. With about twice the starts its energy stayed within 0.05 eV at 17 of 24 sites, fell at six, by up to 0.3 eV (about 25% of r²SCAN's gap), and rose at one, by 0.4. A site then also starts from the whole cell's other minima, which lowered about one in eight, by a median of 0.3 eV and up to 1.2. Others may be missed by as much. In cells eight times as large, 20 forms with two electrons trapped beside one H were relaxed again too. Five of the nine whose filled level lay over r²SCAN's conduction edge or within 0.3 eV of it gave them to the band, but none of 11 deeper ones. With their electrons kept, their levels moved by 0.05 eV (root mean square; 3% of r²SCAN's gap). With the hydroxyl, 13 r²SCAN levels differed in VASP by 0.02 eV (2% of the gap), and 11 lay on average 0.57 eV over the RPA's, HSE06's 0.36 over, DD-PBE0's 0.04 under and HISS's 0.06 over (19, 12, 1 and 2% of G₀W₀'s gap). The correction for images puts its whole charge at the H, which by a model of two point charges lowers its level by about 0.02 eV.", "lab_check": "Nothing that this method gives for defects in this film has been checked against measurements. Against six measured amorphous oxides with Sn or Mg, HSE06's gaps were on average 31% too narrow, and HISS's and DD-PBE0's 12 and 15% off (root mean squares). What follows is of the same method in oxides of In, Ga and Zn alone. We found no measured thermodynamic level or formation energy of this defect in an amorphous film, so those and their trends with composition are unchecked. r²SCAN and HSE06 make H a shallow donor in crystalline ZnO, In₂O₃ and β-Ga₂O₃, as H or muonium is observed to be, while DD-PBE0 and HISS put its (+1/−1) level 0.3 eV under β-Ga₂O₃'s conduction edge. In dense amorphous InGaZnO₄ each method makes the lowest H⁺ stabler than the lowest H⁻ up to the conduction edge, in all eight cells, and in HSE06 no neutral atom was stable at any of 58 sites, as measured carriers and muons imply. A hydroxyl beside two trapped electrons, which was searched after that check, is stabler than the cell's lowest H⁺ at the edge in one of them in DD-PBE0 and HISS, and in none in r²SCAN or HSE06. With no bar set, H⁻'s filled level there (at the 50 or so sites where it stood out from the valence band) was on average 27% shallower in HSE06 than a measured state that grows with H but may be OH's, and 3 to 6% deeper in HISS and DD-PBE0. Five of hydrogen's harmonic wavenumbers in crystalline ZnO and In₂O₃ were 5.3% from measured ones in r²SCAN (root mean square, with the stretches' anharmonicity taken out), which just misses our bar of 5%. HSE06's gap of amorphous InGaZnO₄ is 21% under measured ones, and DD-PBE0's and HISS's are 8 to 9% over.", "cell": {"name": "cell 3", "atoms": "In54 Sn6 O93", "side_Å": 12.66, "film's_density_g/cm³": 6.94, "defects_per_cm³": "5e+20"}, "table_in_r²SCAN": {"columns": "the O and its metals; and at its lowest minimum, H's distances to that O and to the next in Å, the furthest move of an atom of the film in Å, and the energy. Energies are in eV, over the table's lowest.", "rows": ["60 In2Sn 0.994 1.82 0.4 0.26", "61 In3Sn 1.033 1.50 0.3 0.95", "62 In3Sn 1.037 1.49 0.5 1.48", "64 In3Sn 0.980 1.94 0.5 0.61", "65 In4 1.074 1.43 0.8 1.04", "66 In2Sn 0.979 2.06 0.2 0.37", "67 In4 0.982 1.75 1.1 0.44", "68 In5 0.984 1.92 0.6 0.85", "69 In4 1.008 1.49 0.5 0.70", "70 In2Sn 0.973 2.53 0.6 0.32", "71 In3 1.041 1.49 0.4 0.08", "72 In3 0.993 1.74 0.7 0.25", "73 In3 0.964 2.15 1.1 0.29", "74 In3Sn 0.974 2.27 0.4 1.07", "75 In2Sn 1.055 1.47 0.4 0.38", "76 In3 1.005 1.82 0.3 0.55", "77 In4 1.051 1.50 0.5 1.04", "78 In3Sn 1.013 1.57 0.3 0.65", "79 In3Sn 0.977 2.07 0.2 0.62", "80 In3Sn 1.035 1.45 0.8 1.17", "81 In4 0.971 1.96 1.1 1.51", "82 In4 1.003 1.58 0.8 0.87", "83 In4 0.989 1.75 0.6 1.70", "84 Sn3 1.001 1.80 0.5 0.94", "85 In4 0.974 2.34 0.4 0.42", "86 In2Sn 0.990 1.98 0.3 0.42", "87 In4 1.010 1.62 1.1 1.01", "88 In3 1.003 1.66 0.6 0.18", "89 In3 1.018 1.52 0.3 0.15", "90 In4 1.069 1.40 0.4 0.28", "91 In4 0.983 1.96 0.3 1.30", "92 InSn2 0.995 1.76 0.5 1.07", "93 In4 0.969 2.32 0.6 0.97", "94 In4 0.977 2.18 1.1 0.53", "95 In3 0.978 2.02 0.2 0.15", "96 In3 0.990 1.65 0.2 0.10", "97 In3 0.982 1.81 0.7 0.49", "98 In4 0.995 1.71 0.5 1.19", "99 In2Sn 0.971 2.28 1.2 0.47", "100 In4 1.010 1.67 0.3 0.76", "101 In3Sn 1.035 1.54 0.4 0.98", "102 In3Sn 1.007 1.77 1.2 0.51", "103 In4 0.967 2.12 1.0 1.13", "104 In4 1.007 1.66 0.4 0.89", "105 In2Sn 0.968 2.47 0.3 0.66", "106 In3Sn 0.978 2.36 0.5 0.99", "107 In3Sn 0.978 1.95 0.4 1.33", "108 In4 0.999 1.66 0.8 0.48", "109 In3Sn 0.997 1.75 0.5 1.25", "110 In4 0.988 1.81 1.3 1.27", "111 In3 0.986 1.94 0.3 0.35", "112 In4 1.006 1.58 1.0 0.97", "113 In4 0.982 1.86 0.6 0.75", "114 In4 1.008 1.67 0.9 0.79", "115 In2Sn 0.997 1.75 1.1 0.54", "116 In3 1.007 1.64 0.8 0.34", "117 In3 0.985 1.91 0.9 0.32", "118 In3 0.978 2.10 0.4 0.35", "119 In3 0.967 1.96 0.5 1.62", "120 In3 0.987 1.79 0.2 0.79", "121 In4 0.983 1.79 0.5 0.93", "122 In4 0.977 2.14 0.6 0.88", "123 In4 0.994 1.85 0.4 0.88", "124 In3 0.987 1.82 1.5 0.00", "125 In3 0.978 2.17 0.4 0.14", "126 In4 0.975 2.09 0.6 0.86", "127 In3 0.971 2.53 0.2 0.94", "128 In3 0.998 1.64 0.5 0.25", "129 In4 0.997 1.69 0.5 0.65", "130 In3Sn 1.009 1.60 0.5 1.82", "131 In2Sn 0.973 2.24 0.7 0.83", "132 In2Sn 0.976 2.55 0.2 0.82", "133 In4 0.976 2.16 0.5 0.63", "134 In4 0.998 1.59 0.4 1.17", "135 In3 0.975 2.21 0.4 0.84", "136 In3 1.021 1.66 0.8 0.65", "137 In4 0.984 1.96 0.7 1.18", "138 In4 0.987 1.72 0.8 1.19", "139 In4 1.026 1.54 0.9 0.59", "140 In3 0.971 2.13 0.5 0.62", "141 In4 1.011 1.57 0.7 1.32", "142 In4 1.009 1.65 0.7 0.31", "143 In2Sn 0.999 1.78 0.3 0.67", "144 In2Sn 1.028 1.52 0.4 0.06", "145 In4 0.985 2.08 1.0 0.83", "146 In2Sn 0.997 1.65 0.5 0.64", "147 In4 1.006 1.57 0.2 0.99", "148 In3Sn 0.984 1.87 0.7 1.12", "149 In4 1.042 1.48 0.7 1.02", "151 In3Sn 0.979 2.00 0.2 0.69", "152 In4 0.996 1.79 1.1 0.70"], "mean_eV": 0.75, "standard_deviation_eV": 0.4, "mean_by_metals_eV": {"In3": "0.43 at 22 sites", "In2Sn": "0.49 at 13 sites", "In4": "0.90 at 38 sites", "In3Sn": "1.02 at 15 sites"}}, "O_on_which_no_minimum_was_kept": {"In3Sn": 2}, "cell's_gap_eV": {"r²SCAN": 1.15, "HSE06": 2.1, "DD-PBE0": 2.72, "HISS": 3.06, "HSE06, relaxed": 2.2}, "lowest_at_charge_+1": [{"site": "O 124 (In3)", "its_metals_in_the_perfect_film_(and_how_many_O_each_has)": "In at 2.06 Å (5 O), In at 2.11 Å (6 O), In at 2.11 Å (6 O)", "hydrogen_is": "a hydroxyl", "hydrogen": [{"nearest_O_Å": 0.986, "next_O_Å": 1.83, "between_those_O_Å": 2.79, "nearest_O's_metals": "In at 2.13 Å (6 O), In at 2.18 Å (6 O)", "Bader_charge_e": 0.6}], "H's_wavenumbers_cm⁻¹": [3312, 1223, 799], "film's_change": {"furthest_move": "In by 1.47 Å", "move_over_0.5_Å": "4 In and 5 O", "bonds_broken": "7 In–O", "bonds_made": "11 In–O"}, "atoms_within_3.5_Å_xyz": "H 0.00 0.00 0.00; O -0.91 -0.07 0.38; O 1.78 0.28 -0.32; O -0.47 -0.59 -2.29; In -0.32 -0.01 2.42; In -2.16 0.32 -1.36; O 0.86 1.89 1.74; O 0.94 -1.69 1.93; In 1.56 0.22 -2.44; Sn 2.59 -1.36 0.64; In 1.70 2.51 -0.23; O 0.85 2.28 -2.08; O 1.58 -2.84 -0.49; In -0.03 -3.28 1.01", "formation_energy_eV": {"r²SCAN": -1.64, "HSE06": -1.45, "DD-PBE0": -1.18, "HISS": -1.05, "HSE06, relaxed": -1.41}}, {"site": "O 124 (In3)", "its_metals_in_the_perfect_film_(and_how_many_O_each_has)": "In at 2.06 Å (5 O), In at 2.11 Å (6 O), In at 2.11 Å (6 O)", "hydrogen_is": "a hydroxyl", "hydrogen": [{"nearest_O_Å": 0.98, "next_O_Å": 1.91, "between_those_O_Å": 2.86, "nearest_O's_metals": "In at 2.16 Å (6 O), In at 2.27 Å (6 O)", "Bader_charge_e": 0.6}], "H's_wavenumbers_cm⁻¹": [3460, 972, 882], "film's_change": {"furthest_move": "In by 1.30 Å", "move_over_0.5_Å": "4 In and 7 O", "bonds_broken": "7 In–O", "bonds_made": "10 In–O"}, "atoms_within_3.5_Å_xyz": "H 0.00 0.00 0.00; O 0.92 0.27 -0.22; O -1.64 -0.97 0.11; O -1.47 1.94 -0.62; In 2.02 -1.70 0.02; In 1.87 1.30 1.42; O -0.90 -0.28 -2.52; Sn -2.49 0.26 -1.31; O 0.55 -2.67 1.30; In -0.13 1.74 -2.51; In -1.02 -2.96 -0.16; O 0.85 -2.66 -1.43; O 1.15 -0.36 2.97; In -1.28 2.72 1.35; O 0.41 2.30 2.43; O 3.24 -0.30 1.03", "formation_energy_eV": {"r²SCAN": -1.64, "HSE06": -1.39, "DD-PBE0": -1.12, "HISS": -0.91, "HSE06, relaxed": -1.34}}, {"site": "O 144 (In2Sn)", "its_metals_in_the_perfect_film_(and_how_many_O_each_has)": "Sn at 2.04 Å (6 O), In at 2.06 Å (5 O), In at 2.20 Å (6 O)", "hydrogen_is": "a hydroxyl", "hydrogen": [{"nearest_O_Å": 1.028, "next_O_Å": 1.52, "between_those_O_Å": 2.55, "nearest_O's_metals": "Sn at 2.15 Å (6 O), In at 2.16 Å (6 O), In at 2.34 Å (6 O)", "Bader_charge_e": 0.64}], "H's_wavenumbers_cm⁻¹": [2509, 1234, 1133], "film's_change": {"furthest_move": "O by 0.43 Å"}, "atoms_within_3.5_Å_xyz": "H 0.00 0.00 0.00; O 1.01 0.16 -0.06; O -1.50 -0.29 -0.01; In -1.83 0.51 -1.89; In 1.80 -1.89 0.75; O 0.11 1.43 2.33; In 1.84 -0.30 -2.01; Sn 1.83 1.71 1.18; In -2.10 0.74 1.75; O -0.07 -2.49 1.37; O -0.24 -0.76 -2.76; In -1.94 -2.37 0.34; O 1.54 -2.39 -1.56; O -1.23 2.58 -1.83; O 2.83 -0.08 1.92", "formation_energy_eV": {"r²SCAN": -1.58, "HSE06": -1.49, "DD-PBE0": -1.22, "HISS": -1.15, "HSE06, relaxed": -1.45}}], "lowest_H⁻_at_charge_−1,_from_154_starts": [{"hydrogen_is": "H on metal", "hydrogen": [{"nearest_O_Å": 2.663, "its_metals": "In at 1.82 Å (5 O), In at 1.91 Å (5 O)", "Bader_charge_e": -0.44}], "H's_wavenumbers_cm⁻¹": [1709, 728, 430], "film's_change": {"furthest_move": "O by 2.07 Å", "move_over_0.5_Å": "2 O and 1 In", "bonds_broken": "2 In–O", "bonds_made": "4 In–O"}, "atoms_within_3.5_Å_xyz": "H 0.00 0.00 0.00; In -1.82 0.05 0.02; In 1.86 0.22 -0.38; O 1.33 2.23 -0.61; O -1.40 -2.29 -0.08; O 1.87 -1.91 -0.43; O -1.81 2.14 -0.16; O 0.12 -1.34 2.48; O 2.57 -0.30 1.67; O -2.19 0.38 2.31; O -2.48 -0.26 -2.09; In 1.17 0.51 3.03; O 2.04 0.44 -2.54; O 0.43 2.39 2.43; In 0.37 -3.31 -1.05", "formation_energy_eV": {"r²SCAN": 1.31, "HSE06": 1.24, "DD-PBE0": 0.96, "HISS": 0.79, "HSE06, relaxed": 1.19}}, {"hydrogen_is": "H on metal", "hydrogen": [{"nearest_O_Å": 2.484, "its_metals": "In at 1.80 Å (5 O), In at 1.91 Å (5 O)", "Bader_charge_e": -0.44}], "H's_wavenumbers_cm⁻¹": [1706, 878, 702], "film's_change": {"furthest_move": "O by 1.69 Å", "move_over_0.5_Å": "1 O", "bonds_broken": "1 In–O", "bonds_made": "2 In–O"}, "atoms_within_3.5_Å_xyz": "H 0.00 0.00 0.00; In -0.59 0.05 1.70; In 1.22 -0.97 -1.12; O 0.13 2.30 0.94; O -0.80 -1.64 -1.69; O 1.74 -1.81 0.74; O -2.47 0.81 0.31; O 2.41 0.89 -0.90; O -1.91 -1.66 1.41; O 0.18 2.31 -1.76; In -2.54 -1.26 -0.65; In -1.52 2.42 -0.56; Sn 1.63 2.69 -0.38; O 0.91 -0.25 3.09", "formation_energy_eV": {"r²SCAN": 1.43, "HSE06": 1.29, "DD-PBE0": 1.02, "HISS": 0.83, "HSE06, relaxed": 1.25}}], "level_(+1/−1)_with_H⁻_alone_at_−1,_from_the_conduction_edge_eV": {"r²SCAN": 1.47, "HSE06": 1.37, "DD-PBE0": 1.09, "HISS": 0.97, "HSE06, relaxed": 1.32}, "methods_agree_on_its_sign": true, "lowest_hydroxyls_beside_two_trapped_electrons_at_charge_−1,_from_340_starts": [{"hydrogen_is": "a hydroxyl", "hydrogen": [{"nearest_O_Å": 0.99, "next_O_Å": 1.68, "between_those_O_Å": 2.62, "nearest_O's_metals": "In at 2.10 Å (4 O), In at 2.15 Å (6 O)", "Bader_charge_e": 0.62}], "trapped_electrons": {"of_the_highest_filled_level": "In with 4 O has 27% (and gains 0.82 e), In with 4 O has 12% (and gains 0.36 e)", "closest_of_those_metals": "In–In at 2.93 Å, against 3.96 in the perfect film"}, "H's_wavenumbers_cm⁻¹": [3210, 1245, 717], "film's_change": {"furthest_move": "O by 2.71 Å", "move_over_0.5_Å": "4 O and 2 In", "bonds_broken": "7 In–O", "bonds_made": "5 In–O"}, "atoms_within_3.5_Å_xyz": "H 0.00 0.00 0.00; O 0.20 0.94 -0.24; O -0.72 -1.51 -0.10; In -1.76 1.68 -0.30; O 0.73 -0.34 2.44; O 2.46 -0.89 -0.46; In 2.32 1.25 -0.41; In 1.00 -2.34 -1.11; O -1.69 1.41 2.29; O 0.39 -1.26 -2.91; O -2.16 0.74 -2.30; In -0.49 -2.70 1.77; In -2.77 -1.74 0.25; O -3.28 0.29 0.46; O 1.39 -2.99 0.95; In 2.64 -1.41 1.69; In -1.71 -1.27 -2.71", "formation_energy_eV": {"r²SCAN": 0.9, "HSE06": 0.74, "DD-PBE0": 0.47, "HISS": 0.42, "HSE06, relaxed": 0.68}, "notes": ["The film doesn't go back once this form is undone, but in r²SCAN stays 0.82 eV over where it began, which could hide a gain of its own."]}, {"hydrogen_is": "a hydroxyl", "hydrogen": [{"nearest_O_Å": 0.983, "next_O_Å": 1.73, "between_those_O_Å": 2.71, "nearest_O's_metals": "In at 2.08 Å (5 O), In at 2.10 Å (6 O)", "Bader_charge_e": 0.63}], "trapped_electrons": {"of_the_highest_filled_level": "Sn with 3 O has 30% (and gains 0.92 e)"}, "H's_wavenumbers_cm⁻¹": [3309, 1016, 766], "film's_change": {"furthest_move": "Sn by 2.01 Å", "move_over_0.5_Å": "1 Sn", "bonds_broken": "2 Sn–O"}, "atoms_within_3.5_Å_xyz": "H 0.00 0.00 0.00; O -0.77 0.55 -0.28; O 1.33 -0.86 0.71; In -2.29 0.68 1.13; O -0.78 0.32 2.67; In 0.33 -2.74 0.48; In -1.92 0.43 -2.02; O -1.56 -2.20 1.13; Sn 1.29 -0.27 2.76; O 0.09 -2.71 -1.60; O -0.07 0.14 -3.19; O 2.36 -0.46 -2.15; O 1.85 2.55 -0.89; In 3.21 -0.66 -0.14; In 1.47 1.50 -2.61", "formation_energy_eV": {"r²SCAN": 1.0, "HSE06": 0.79, "DD-PBE0": 0.52, "HISS": 0.56, "HSE06, relaxed": 0.71}, "notes": ["Here, in r²SCAN and HSE06, the highest filled level lies over the conduction edge or within 0.3 eV of it, so in a larger cell the band may take its electrons.", "The film doesn't go back once this form is undone, but in r²SCAN stays 1.99 eV over where it began, which could hide a gain of its own."]}, {"hydrogen_is": "a hydroxyl", "hydrogen": [{"nearest_O_Å": 0.97, "next_O_Å": 2.56, "between_those_O_Å": 2.83, "nearest_O's_metals": "In at 2.14 Å (5 O), In at 2.27 Å (6 O), In at 2.54 Å (5 O)", "Bader_charge_e": 0.55}], "trapped_electrons": {"of_the_highest_filled_level": "In with 4 O has 15% (and gains 0.47 e), In with 5 O has 14% (and gains 0.38 e)", "closest_of_those_metals": "In–In at 2.89 Å, against 3.30 in the perfect film"}, "H's_wavenumbers_cm⁻¹": [3668, 894, 568], "film's_change": {"furthest_move": "O by 1.15 Å", "move_over_0.5_Å": "1 O", "bonds_broken": "1 In–O", "bonds_made": "1 In–O"}, "atoms_within_3.5_Å_xyz": "H 0.00 0.00 0.00; O -0.71 -0.02 0.66; In -1.96 -1.55 -0.17; In -0.74 2.23 1.00; O 1.31 1.91 1.09; O 1.92 1.09 -1.52; O -1.08 -1.35 -2.07; In 2.69 0.48 0.39; O 1.83 -1.90 -1.36; O 1.96 -0.61 2.15; O -0.87 2.58 -1.20; In 0.79 -0.69 -2.79; In -0.05 -1.20 2.81; O -1.52 -2.47 1.85", "formation_energy_eV": {"r²SCAN": 1.12, "HSE06": 1.09, "DD-PBE0": 0.84, "HISS": 1.05, "HSE06, relaxed": 1.01}, "notes": ["Here, in r²SCAN, HSE06, HISS and relaxed HSE06, the highest filled level lies over the conduction edge or within 0.3 eV of it, so in a larger cell the band may take its electrons."]}], "that_level_with_the_lower_of_H⁻_and_a_hydroxyl_beside_two_trapped_electrons_eV": {"r²SCAN": 1.27, "HSE06": 1.12, "DD-PBE0": 0.84, "HISS": 0.79, "HSE06, relaxed": 1.06}, "methods_agree_on_that_one's_sign": true, "notes": ["The defect was undone at 68 minima of charge +1, and the film gained under 0.05 eV at each."], "run_times": ["rough r²SCAN relaxations of a search, in our DFT code, 165 runs (153 to 154 atoms): 67 to 2,621 s each on 4 vCPUs (AMD EPYC, Intel Xeon).", "r²SCAN single points at the search's sites, with the search for lower states, in our DFT code, 4 runs (154 atoms): 76 to 95 s each on one H100.", "r²SCAN relaxation and single point, in our DFT code, 15 runs (153 to 154 atoms): 174 to 1,047 s each on 8 vCPUs (AMD EPYC, Intel Xeon).", "single points in HSE06, DD-PBE0, HISS, with the search for lower states, in our DFT code, 23 runs (153 to 154 atoms): 37 to 81 s each on one H100.", "HSE06 relaxation and single point, in our DFT code, 13 runs (153 to 154 atoms): 21 to 39 s each on one H100.", "single points in r²SCAN, HSE06, DD-PBE0, HISS, with the search for lower states, in our DFT code (153 atoms): 149 s on one H100.", "single points in HSE06, with the search for lower states, in our DFT code (153 atoms): 39 s on one H100.", "the whole cell's rough r²SCAN force constants, by finite differences, in our DFT code, 17 runs (154 atoms): 113 to 189 s each on one H100.", "r²SCAN saddle search and single point, in our DFT code, 10 runs (154 atoms): 228 to 704 s each on 8 vCPUs (AMD EPYC, Intel Xeon).", "HSE06 saddle search and single point, in our DFT code, 10 runs (154 atoms): 27 to 48 s each on one H100.", "the molecule H₂ in each method, in our DFT code (2 atoms): 97 s on 8 vCPUs (AMD EPYC).", "r²SCAN force constants by finite differences, in our DFT code, 12 runs (154 atoms): 210 to 1,130 s each on 8 vCPUs (AMD EPYC, Intel Xeon)."]}